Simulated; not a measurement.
{"formula": "C8H10N4NiO6S2", "space_group": "P-1", "property": "orbital make-up of the electronic states", "method": {"name": "r²SCAN+rVV10, with Löwdin's projections of the states", "program": "our DFT code", "known_error": "In our tests on 61 crystals, our DFT code and VASP agreed within 0.05 eV on a centre and 1 point on a share nine times in ten, but another choice of orbitals often changes a share by 10 to 60% of itself, and typically moves a centre by 0.1 eV, or by 0.3 for an early metal's d and 0.7 for a metal's p."}, "notes": ["Our DFT code projects the states on free atoms' orbitals, made orthogonal by Löwdin's method, and our own script averages over energy, so counts and shares are approximate.", "A shell's centre is the mean energy of the middle 80% of its filled states, over all its element's atoms, and its marks are the means around their 10% and 90% points. Its count includes its share of the bonds, so a formally empty shell has one too.", "Energies are from the valence-band top, and states are counted down to −12 eV. A shell may have gaps between its marks, so its centre is a mean and needn't be a level. Weight in a distant band can pull a mark far out, and the centre too.", "The shares of the highest filled and the lowest empty state are means over any states that are degenerate with them. Those within 0.3 eV can differ, since a flatter band nearby can outweigh that state.", "The rest of the states lies in shells that aren't named, such as most elements' outer s, or in no orbital, as between the atoms. Most metals' empty p shells aren't projected on, so their neighbours' counts and shares take in part of that weight.", "The remaining notes are on the crystal's structure and ground state.", "Without a U, the gap in r²SCAN+rVV10 of a compound with moments on an open d shell can be several times too narrow.", "r²SCAN+rVV10 can choose the wrong magnetic order, or give one to a crystal that really has none."], "caution": "Some of these results are doubtful; see the notes after them.", "structure": {"cell": {"a": 6.906, "b": 6.887, "c": 7.143, "alpha": 91.32, "beta": 104.16, "gamma": 114.19}, "sites": [["Ni", "1a", 0, 0, 0], ["C", "2i", 0.1091, 0.8006, 0.6556], ["C", "2i", 0.1833, 0.6509, 0.7294], ["C", "2i", 0.2609, 0.8027, 0.3833], ["C", "2i", 0.3102, 0.5899, 0.6379], ["O", "2i", -0.0042, 0.1174, 0.2715], ["O", "2i", 0.2321, 0.2917, 0.9896], ["O", "2i", 0.399, 0.4653, 0.7], ["N", "2i", 0.149, 0.8665, 0.4812], ["N", "2i", 0.3447, 0.6698, 0.467], ["H", "2i", 0.0884, 0.9709, 0.4149], ["H", "2i", 0.1536, 0.5911, 0.8627], ["H", "2i", 0.2924, 0.3328, 0.8773], ["H", "2i", 0.3548, 0.3644, 0.1065], ["H", "2i", 0.4379, 0.6214, 0.4007], ["S", "2i", 0.2991, 0.888, 0.1699]], "relaxed_in": "r²SCAN+rVV10", "starting_structure": "a measured one from the Crystallography Open Database"}, "values": {"filled_shells": {"Ni 3d": {"electrons_per_atom": 8.3, "centre_eV": -1.87, "lower_mark_eV": -4.5, "upper_mark_eV": -0.7}, "C 2p": {"electrons_per_atom": 2.2, "centre_eV": -6.25, "lower_mark_eV": -10.5, "upper_mark_eV": -1.4}, "O 2p": {"electrons_per_atom": 4.8, "centre_eV": -4.65, "lower_mark_eV": -8.5, "upper_mark_eV": -1.7}, "N 2p": {"electrons_per_atom": 3.6, "centre_eV": -6.73, "lower_mark_eV": -11.5, "upper_mark_eV": -2.0}, "H 1s": {"electrons_per_atom": 0.5, "centre_eV": -7.85, "lower_mark_eV": -10.4, "upper_mark_eV": -5.2}, "S 3p": {"electrons_per_atom": 4.4, "centre_eV": -1.99, "lower_mark_eV": -5.6, "upper_mark_eV": -0.4}}, "shares_within_0.3_eV_of_the_valence_band_top_percent": {"S 3p": 41, "C 2p": 28, "O 2p": 12, "Ni 3d": 10, "N 2p": 7, "the rest": 2}, "shares_within_0.3_eV_of_the_conduction_band_bottom_percent": {"Ni 3d": 73, "S 3p": 12, "C 2p": 6, "O 2p": 3, "N 2p": 2, "the rest": 4}, "shares_of_the_highest_filled_state_percent": {"S 3p": 36, "C 2p": 35, "O 2p": 11, "Ni 3d": 9, "N 2p": 7, "the rest": 1}, "shares_of_the_lowest_empty_state_percent": {"Ni 3d": 76, "S 3p": 11, "C 2p": 4, "O 2p": 2, "N 2p": 1, "H 1s": 1, "the rest": 5}, "other_spins_edge_below_the_valence_band_top_eV": 0.06, "other_spins_edge_above_the_conduction_band_bottom_eV": 0.79, "top_and_bottom_have_opposite_spins": false}, "ground_state": {"method": "r²SCAN+rVV10", "program": "our DFT code", "energy_above_hull_meV_per_atom": 128, "magnetic_order": "ferromagnetic", "kind_of_order_is_decided_in_this_method": false}, "notes_on_the_results": {"notes": ["What a shell has below the lowest energy that is counted, as in the 2s bands of N, O and F, is left out, so its count can be short. That limit may run through a band here, so the marks and centres of C 2p, N 2p and H 1s may depend on it.", "The remaining notes are on the crystal's structure and ground state.", "The magnetic order is undecided, since the lowest states are too close to rank with confidence.", "The gap depends on the order: in r²SCAN+rVV10 and on the same k-points, another state, with opposed spins and no net moment, has a gap that is 0.06 eV wider."]}, "run_times": {"this_property": ["Our DFT code, r²SCAN+rVV10 single point with density of states (31 atoms, 4×4×4 k-mesh, 648-point k-mesh for the density of states, spin-polarised): 2.7 min on 16 vCPUs (AMD EPYC)."]}}